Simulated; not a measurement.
{"formula": "BaSrTi2O6", "space_group": "I4mm", "property": "pair of antisites", "of": {"defect": "Ba and Sr on each other's sites", "charge": 0}, "method": {"name": "r²SCAN supercell, relaxed in a fixed cell", "program": "dft", "known_error": "It wasn't checked against measurement; in seven tests a larger cell changed it by up to 0.34 eV, and may change it by more where the two atoms aren't neighbours or leave their sites."}, "notes": ["Two nearby atoms of unlike elements, from among Ba, Sr and Ti, were exchanged in a supercell of 80 atoms that repeats every 11.1 Å, and all atoms were relaxed in the fixed cell.", "Only the neutral defect was calculated, though in a crystal with a gap a charged one may cost less.", "The remaining notes are on the crystal's structure and ground state.", "The gap in r²SCAN is typically 20 to 30% too narrow, by our tests."], "caution": "Some of these results are doubtful; see the notes after them.", "values": {"energy_to_exchange_two_nearby_atoms_eV": -0.14}, "structure": {"cell": {"a": 5.574, "c": 8.021}, "sites": [["Ba", "2a", 0, 0, 0], ["Sr", "2a", 0, 0, 0.4944], ["Ti", "4b", 0, 0.5, 0.2428], ["O", "4b", 0, 0.5, 0.0125], ["O", "8c", 0.2489, 0.2489, 0.2593]], "relaxed_in": "r²SCAN", "starting_structure": "an ordered model of a disordered alloy, made by putting other elements into a structure from the Materials Project or the Crystallography Open Database and relaxing it with the learned potential PET-OMat"}, "ground_state": {"method": "r²SCAN", "program": "dft", "energy_above_hull_meV_per_atom": 10, "magnetic_order": "none"}, "notes_on_the_results": {"notes": ["The cheapest pair is Ba–Sr (3.97 Å), whose exchange takes −0.14 eV. Since that is below zero, the crystal is lower with some atoms exchanged than in this order.", "The mean distance to the atoms that were nearest to each site goes from 2.80 to 2.77 Å with Sr on Ba's site (12 O, which end at 2.70 to 2.86 Å) and from 2.81 to 2.84 Å with Ba on Sr's site (12 O).", "The crystal's gap in r²SCAN is 2.26 eV, and the swap leaves no level deep in it, and no free electrons or holes.", "A learned potential (PET-OMat) gave DFT its first guesses, and found no other low minimum by pushing the atoms around this pair, leaving aside any in which it goes back. Also relaxed: Ba–Sr (4.06 Å), at the same energy; Ba–Sr (3.94 Å), at the same energy. Further pairs were relaxed only with that potential, which puts Sr–Ti (3.44 Å), Sr–Ti (3.43 Å), Ba–Ti (3.40 Å) and Ba–Ti (3.47 Å) higher, though it can misrank them."]}, "run_times": {"this_property": ["The learned potential PET-OMat, relaxations of a supercell with an antisite pair (80 atoms, 7 defect positions): 51 s on 16 vCPUs (Intel Xeon).", "r²SCAN relaxation in a fixed cell, 4 runs (80 atoms, 2×2×2 k-mesh): from 19 s to 24 s (both of those: 4 steps) on 16 vCPUs (AMD EPYC), summing to 85 s.", "r²SCAN single point, 9 runs (80 atoms): from 25 s to 43 s (both of those: 16 k-points) on 16 vCPUs (AMD EPYC), summing to 5.3 min.", "r²SCAN single point, 2 runs (10 atoms): 6 s (4×4×4 k-mesh) and 8 s (128 k-points) on 4 vCPUs (AMD EPYC).", "Together these used 2.0 vCPU-hours.", "Its runs, timed or not, include those on the perfect crystal."]}}